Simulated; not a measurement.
{"formula": "Ca4Ru6O19", "space_group": "I23", "property": "lattice thermal conductivity", "of": {"temperature_K": 600}, "method": {"name": "the phonons' Boltzmann equation with three-phonon, four-phonon and isotope scattering but none by spins, and wave-like tunnelling between branches, on forces from r²SCAN", "program": "The DFT code, phono3py 4.13 and FourPhonon 1.3, with our own scripts for the force constants", "known_error": "Our test against measurement left out runs that failed such a check."}, "notes": ["The crystal is taken as perfectly ordered, and any mixing of its elements on one kind of site, as in a solid solution, would usually lower the conductivity, and greatly if their masses differ widely.", "An element's sites are numbered in the order in which the structure lists them.", "Wavevectors q are in the reciprocal axes of the conventional cell.", "The remaining notes are on the crystal's structure and ground state.", "r²SCAN can choose the wrong magnetic order, or give one to a crystal that really has none."], "caution": "Some of these results are doubtful; see the notes after them.", "structure": {"cell": {"a": 9.072}, "sites": [["Ca", "8c", 0.1437, 0.1437, 0.1437], ["Ru", "12e", 0.165, 0.5, 0], ["O", "2a", 0, 0, 0], ["O", "12d", 0.3622, 0, 0], ["O", "24f", 0.0095, 0.2846, 0.3288]], "relaxed_in": "r²SCAN", "starting_structure": "a calculated one from the Alexandria database"}, "values": {"conductivity_W_per_m_K": null}, "ground_state": {"method": "r²SCAN", "program": "dft", "energy_above_hull_meV_per_atom": 60, "magnetic_order": "antiferromagnetic"}, "notes_on_the_results": {"notes": ["The conductivity isn't settled, since the mesh of phonons is too coarse for it.", "The solution itself came to 2.11 W/(m K), as a mean over directions. That and the figures below may be far off, and count as no values. The force constants were fitted to the forces in 26 randomly displaced supercells, with Born charges found by perturbation theory with PBEsol+U, on the crystal as relaxed in that, with a U of 3.5 eV on Ru.", "The forces are those of the antiferromagnetic state that was calculated, at 0 K. Its spins then have less symmetry than the crystal, so the fit averages the force constants over their domains, and misses the harmonic forces by 1.1%. Heat that the spins carry is left out, and so is their scattering of phonons. That scattering would lower the lattice's part, above all where the spins are disordered. In our test at 300 K, MnF₂, MnO and MnTe, and NiO and Fe₂O₃ with a U, came out at 0.7 to 1.4 times their measured conductivities, but Cr₂O₃ at 3.4 times.", "The heat capacity is 2.98 MJ/(m³ K). In displacements as large as classical thermal motion's, the cubic forces are 23% of the harmonic ones. The strongest bonds set that figure, which says little of a loosely held atom. Over all the modes, most of which carry little heat, the phonons' widths are on average 4.2% of their frequencies. Four-phonon collisions make 14% of the scattering of those that carry the heat.", "Half of the heat is carried by phonons below 52 cm⁻¹, and nine tenths below 149, in a spectrum that reaches 727. Half is carried by free paths of over 13 nm, in modes that hold 0.53% of the heat capacity. Half is carried by phonons that are faster than 3.4 km/s, and half by those that live longer than 3.5 ps. These medians follow whichever modes still carry the heat, so more scattering can raise them.", "By frequency, in steps of 50 cm⁻¹ from zero, the shares of the heat are 37, 48, 6, 3, 1 and 2%, with 4% above 300. By branch, counted from the lowest at each wavevector, the first 6 carry 20, 45, 13, 4, 1 and 1%, and the other 81 together 16%.", "These are the 8 modes with the largest shares of the heat on this mesh of 125 wavevectors, each with its number of equivalent wavevectors, its frequency, speed and lifetime, and their joint share: branch 2 at q = (1/5, 1/5, 0), ×12, 40 cm⁻¹, 3.5 km/s, 18 ps, 29.2%; branch 3 at q = (1/5, 1/5, 0), ×12, 57 cm⁻¹, 5.0 km/s, 3.6 ps, 11.9%; branch 1 at q = (2/5, 1/5, 1/5), ×24, 50 cm⁻¹, 3.8 km/s, 3.5 ps, 10.1%; branch 2 at q = (2/5, 1/5, 1/5), ×24, 53 cm⁻¹, 3.6 km/s, 3.4 ps, 8.5%; branch 1 at q = (3/5, 2/5, 1/5), ×24, 56 cm⁻¹, 3.4 km/s, 1.6 ps, 3.1%; branch 4 at q = (2/5, 0, 0), ×6, 87 cm⁻¹, 4.3 km/s, 2.5 ps, 2.6%; branch 1 at q = (1/5, 1/5, 0), ×12, 21 cm⁻¹, 1.7 km/s, 6.6 ps, 2.6%; branch 2 at q = (2/5, 0, 0), ×6, 38 cm⁻¹, 2.9 km/s, 5.7 ps, 2.6%. The modes nearest Γ also stand for the longer waves that the mesh misses, so their shares, and those of the lowest frequencies, depend on the mesh.", "It would be 11% higher without four-phonon scattering, 1% higher with one isotope of each element, and the same by relaxation times, which treat every collision as resisting the flow. Tunnelling between modes gives 32% of it, or 0.67 W/(m K), which is left out of the shares of the heat above. Our own correction for the longest sound waves, which phono3py's mesh samples poorly, gives 15% of the conductivity. In grains of 100 nm, whose walls scatter every phonon, it is 1.81 W/(m K), or 86% as much. Of the heat in those grains, tunnelling aside, half is carried below 54 cm⁻¹ and nine tenths below 185, and the lowest three branches carry 73%. Tunnelling isn't calculated again for the mean values without four-phonon scattering, with one isotope of each element and in grains, but is held at 0.67 W/(m K).", "By the fitted force constants, the lowest optical mode at Γ is 90 cm⁻¹, with 34% of its kinetic energy on O (32% on O3), 34% on Ca and 33% on Ru; and the lowest mode of the waves that double the cell, at N, is 36 cm⁻¹, moving the atoms mostly across the wavevector, with 52% of its kinetic energy on Ru, 34% on O (25% on O3) and 14% on Ca. Under 40 cm⁻¹ the fit can be off by tens of cm⁻¹, and can hide a weak instability.", "At 600 K its phonons are strongly damped. Heat then also shifts their frequencies, which is left out, and can change the value by a third or more.", "A separate calculation of its harmonic spectrum, by frozen waves, found no imaginary mode at its own wavevectors.", "The remaining notes are on the crystal's structure and ground state.", "In its magnetic order, a distortion shifts atoms by up to 0.02 Å, which is averaged out in the structure that is given.", "Without a U, the gap in r²SCAN of a compound with moments on an open d shell can be several times too narrow.", "The ground state leaves out spin–orbit coupling, which is strong on Ru, and can change or remove the moments, and with them the order and any gap."]}, "run_times": {"this_property": ["Drawing of randomly displaced supercells: 4 s on 4 vCPUs (Intel Xeon).", "r²SCAN single point, 30 runs (spin-polarised): from 71 s (174 atoms, 4 k-points) to 8.0 min (290 atoms, 2×2×2 k-mesh) on 16 vCPUs (AMD EPYC), summing to 87 min.", "PBEsol+U single point, 3 runs (58 atoms, spin-polarised): from 25 s (3×3×3 k-mesh) to 55 s (4×4×4 k-mesh) on 16 vCPUs (AMD EPYC), summing to 2.0 min.", "PBEsol+U relaxation (58 atoms, 32 k-points, spin-polarised, 6 steps): 60 s on 16 vCPUs (AMD EPYC).", "PBEsol+U single point with band energies, 2 runs (58 atoms, 54 k-points, spin-polarised): 2.1 min (bands at 22 k-points) and 3.1 min (bands at 56 k-points) on 16 vCPUs (AMD EPYC).", "PBEsol+U DFPT permittivity and Born charges with their ground state (58 atoms, 54 k-points, 96-point k-mesh for the field's response in a reduced basis, spin-polarised): 20 min on 32 vCPUs (AMD EPYC).", "phono3py and FourPhonon, phonon Boltzmann transport with three-phonon scattering and randomly sampled four-phonon processes, after a fit of force constants to given forces (29 atoms, 125 three-phonon q-points): 99 s on 16 vCPUs (AMD EPYC).", "Together these used 36 vCPU-hours."]}}